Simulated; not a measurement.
{"formula": "BaAg2GeTeS3", "space_group": "P1", "property": "piezoelectric response", "method": {"name": "r²SCAN+rVV10, from the Berry phases and stresses of strained cells, the Born charges and the vibrations at Γ, at 0 K, with the response to a field in r²SCAN", "program": "dft", "known_error": "In our tests of r²SCAN on three crystals like wurtzite, d₃₃ was 2 to 20% from the measured one, and a soft crystal's coefficients, or those whose electrons' and atoms' parts largely cancel, can be much further off."}, "notes": ["The coefficients are the independent ones of one domain, in Voigt's notation, with x along a and y in the plane of a and b. e is for a held strain, and d for a free crystal. Both change sign in the inverted crystal.", "The values leave out spin–orbit coupling.", "The remaining notes are on the crystal's structure and ground state.", "r²SCAN+rVV10 puts Cu's and Ag's filled d levels too high, so such a compound's gap is typically 0.6 to 1.1 eV too narrow, and can close."], "structure": {"cell": {"a": 6.277, "b": 6.355, "c": 6.509, "alpha": 112.88, "beta": 114.03, "gamma": 98.78}, "sites": [["Ag", "1a", 0, 0, 0], ["Ag", "1a", 0.4074, 0.3532, 0.0298], ["Ba", "1a", 0.2233, 0.6607, 0.5462], ["Ge", "1a", 0.6632, 0.1142, 0.4728], ["Te", "1a", 0.0145, 0.497, 0.9019], ["S", "1a", 0.3162, 0.1445, 0.4726], ["S", "1a", 0.6607, 0.1095, 0.1278], ["S", "1a", 0.7252, 0.79, 0.5029]], "relaxed_in": "r²SCAN+rVV10", "starting_structure": "a calculated one from the Open Quantum Materials Database"}, "values": {"largest_longitudinal_e_C_per_m2": 0.69, "largest_longitudinal_d_pC_per_N": 20.5, "largest_shear_d_pC_per_N": 38.8, "size_of_hydrostatic_d_pC_per_N": 17.3, "largest_longitudinal_g_mV_m_per_N": 152, "largest_thickness_coupling_k2_percent": 8.3, "largest_shear_thickness_coupling_k2_percent": 8.5, "largest_clamped_film_e31f_C_per_m2": 0.8, "largest_harvesting_figure_GPa": 4.5, "e_C_per_m2": {"e11": -0.48, "e12": -0.08, "e13": -0.35, "e14": 0.06, "e15": 0.05, "e16": 0.07, "e21": 0.03, "e22": -0.39, "e23": 0.14, "e24": 0.12, "e25": -0.01, "e26": 0.28, "e31": 0.3, "e32": 0.04, "e33": 0.57, "e34": 0.05, "e35": -0.05, "e36": 0.33}, "d_pC_per_N": {"d11": -12.9, "d12": 9.4, "d13": -7.5, "d14": 2.1, "d15": 11.5, "d16": 6.0, "d21": 7.4, "d22": -12.2, "d23": 6.3, "d24": 4.3, "d25": 2.2, "d26": 16.3, "d31": 9.5, "d32": -7.1, "d33": 10.7, "d34": 3.9, "d35": -4.4, "d36": 20.7}}, "ground_state": {"method": "r²SCAN+rVV10", "program": "dft", "energy_above_hull_meV_per_atom": 50, "magnetic_order": "none"}, "notes_on_the_results": {"notes": ["Elastic constants, with the atoms free and no field: C₁₁ = 49.6, C₁₂ = 30.2, C₁₃ = 20.1, C₂₂ = 57.1, C₂₃ = 33.0, C₃₃ = 67.3, C₄₄ = 18.9, C₅₅ = 16.3 and C₆₆ = 16.6 GPa, among others.", "The longitudinal e is largest in size along (x, y, z) = (−0.56, −0.06, 0.82), at +0.69 C/m². Of that, +0.17 comes from the electrons with the atoms held, and +0.52 from the atoms' shifts, to which the vibration at 34 cm⁻¹ (81% Ag, by kinetic energy) gives +0.65.", "A plate's most nearly longitudinal thickness vibration has a coupling k² of up to 8.3%, with the plate's normal along (x, y, z) = (−0.77, 0.00, 0.64). Along it, the static permittivity with the cell held is 14.7, and the stiffness against stretching is 38 GPa. A shear thickness vibration's k² is up to 8.5%, with the normal along (x, y, z) = (−0.72, 0.58, 0.38). Its motion is along (x, y, z) = (0.68, 0.69, −0.25), with an e of 0.39 C/m² in size and a stiffness at zero field of 11.6 GPa. The static permittivity along that normal is 15.9.", "In a film that its substrate holds in the plane, the transverse coefficient e₃₁,f, which is the charge on its faces for a stretch in the plane, is up to 0.80 C/m² in size, with the film's normal along (x, y, z) = (0.46, 0.60, 0.65). With that normal, e₃₁,f is −0.80 C/m² for a stretch along (x, y, z) = (−0.63, 0.74, −0.23), against +0.11 for one across that. Of the −0.80, +0.30 comes from the electrons with the atoms held, and −1.10 from the atoms' shifts. The harvesting figure e₃₁,f²/ε is up to 4.5 GPa, with the normal along (x, y, z) = (0.57, 0.64, 0.51), where e₃₁,f is 0.78 C/m² in size and the film's relative permittivity is 15.1.", "In size, the largest longitudinal d is 20.5 pC/N, along (x, y, z) = (−0.81, 0.00, 0.59). The largest voltage coefficient g of a plate with electrodes on its faces, which is d over the free crystal's permittivity, both along its normal, is 152 mV m/N, along (x, y, z) = (−0.92, −0.04, 0.40). The largest shear coefficient of any cut is 38.8 pC/N in size, with the field along (x, y, z) = (−0.66, 0.60, 0.46), and the shear in a plane that contains the field. The hydrostatic coefficient, which is the polarisation that an equal pressure on all sides gives, is 17.3 pC/N in size."]}, "run_times": {"this_property": ["r²SCAN+rVV10 finite-difference Γ-point phonons with their ground state (8 atoms, 6×6×6 k-mesh): 3.9 min on 16 vCPUs (AMD EPYC).", "r²SCAN DFPT permittivity and Born charges with their ground state (8 atoms, 6×6×6 k-mesh, further k-points of its own for the field's response): 3.3 min on 16 vCPUs (Intel Xeon).", "r²SCAN+rVV10 single point with Berry-phase polarisation, 13 runs (8 atoms, 392 k-points): 15 to 41 s each on 16 vCPUs (AMD EPYC), summing to 4.7 min.", "Together these used 3.2 vCPU-hours."]}}